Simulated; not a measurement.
{"formula": "LaZn11Ga", "space_group": "C2/m", "property": "Bader charges", "method": {"name": "r²SCAN, with Bader's analysis of the density", "program": "our DFT code", "known_error": "In our tests on over 100 crystals, our DFT code's and VASP's mean charges of an element differed by 0.01 e in the median, and by about 0.3 e at most, in perchlorates, where our DFT code's match a calculation with all the electrons."}, "notes": ["Sites are numbered by element in the order of the structure's list, and are given only where an element's atoms differ by 0.05 e or more.", "A Bader charge is not an oxidation state: in a salt it's usually smaller, and in an alloy it also counts how the atoms share the space.", "Our own script averages the atoms' charges, and gives any maximum of the density on a bond between two like atoms of a non-metal or metalloid to those atoms.", "Electrons between the atoms, as in an electride, count as an atom's unless the density has a maximum there."], "structure": {"cell": {"a": 5.228, "b": 12.605, "c": 6.795, "beta": 112.53}, "sites": [["La", "2a", 0, 0, 0], ["Zn", "2d", 0, 0.5, 0.5], ["Zn", "4e", 0.25, 0.25, 0], ["Zn", "8j", 0.1091, 0.3867, 0.223], ["Zn", "8j", 0.1913, 0.1801, 0.3563], ["Ga", "2c", 0, 0, 0.5]], "relaxed_in": "r²SCAN", "starting_structure": "a calculated one from the Alexandria database"}, "values": {"mean_charges_e": {"La": 1.36, "Zn": -0.1, "Ga": -0.27}, "charges_of_unlike_sites_e": {"Zn1": -0.13, "Zn2": -0.13, "Zn3": -0.14, "Zn4": -0.03}, "mean_basin_volumes_Å3": {"La": 21.9, "Zn": 15.3, "Ga": 16.9}}, "ground_state": {"method": "r²SCAN", "program": "our DFT code", "energy_above_hull_meV_per_atom": 57, "magnetic_order": "none"}, "run_times": {"this_property": ["Our DFT code, r²SCAN single point with Bader charges (13 atoms, 450 k-points): 23 s on 16 vCPUs (AMD EPYC)."]}}